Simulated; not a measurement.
{"formula": "PbUCl6", "space_group": "P-31c", "property": "refractive index and optical absorption", "method": {"name": "r²SCAN+U by independent particles, moved to HSE06's gap, without excitons, local fields, phonons or spin–orbit coupling", "program": "dft", "known_error": "We have no test on magnets, and in our tests on 54 other crystals with direct gaps over 1.2 eV, it missed the refractive index measured below the gap by 3% on average."}, "notes": ["In a magnet one shift for all transitions is crude, and those within an ion's own shell, which colour many such crystals, are missing. With Pb and uranium, spin–orbit coupling could lower the edge by anything from almost nothing to about 1.2 eV, and no value from this spectrum is corrected for that. If p, d or f levels of Pb and uranium form a band edge, spin–orbit coupling mixes them, which can brighten a weak or forbidden transition, though not one that parity forbids. r²SCAN+U misplaces the f levels of uranium, so the transitions from or to them are unreliable.", "Spin–orbit coupling, which is left out, splits a partly filled f shell, and may change the gap and this spectrum markedly.", "The onsets share the error of HSE06's gap. We have no test on such magnets, and in our tests on four magnetic dioxides of actinides HSE06 missed the measured gap by 0.3 eV on average.", "The remaining notes are on the crystal's structure and ground state.", "The ground state's moments on uranium are the spins alone, without the orbital moments that spin–orbit coupling brings. The real moments on uranium, and their order, may be quite different, or they may vanish.", "Without spin–orbit coupling, the gap in r²SCAN+U of a compound of Pb, Bi or Po can be far wider than the real one, as it is in PbTe and Bi₂Te₃.", "With spin–orbit coupling a gap in r²SCAN+U is usually too narrow, so it needn't be nearer the real one than the gap without.", "r²SCAN+U can choose the wrong magnetic order, or give one to a crystal that really has none."], "caution": "The crystal's structure or ground state is in some doubt; see the notes after the results.", "values": {"refractive_index_at_long_wavelengths": 1.86, "electronic_permittivity": 3.45, "refractive_index_at_589_nm": 1.91, "refractive_index_at_589_nm_by_polarisation": {"across c": 1.9, "along c": 1.92}, "birefringence_at_long_wavelengths": 0.014, "birefringence_at_589_nm": 0.016, "abbe_number": 24, "onset_of_direct_absorption_at_1_per_μm_eV": 3.15, "onset_above_band_gap_eV": 0.1, "onset_of_direct_absorption_at_10_per_μm_eV": 5.16, "direct_absorption_at_589_nm_per_μm": 0, "efficiency_of_an_ideal_solar_cell_0.5_μm_thick_by_direct_absorption_percent": 1.5}, "structure": {"cell": {"a": 6.737, "c": 12.867}, "sites": [["Pb", "2b", 0, 0, 0], ["U", "2c", "1/3", "2/3", 0.25], ["Cl", "12i", 0.0089, 0.3554, 0.1301]], "relaxed_in": "r²SCAN+U (U = 1 eV on uranium)", "starting_structure": "a calculated one, made by putting other elements into a structure from the Materials Project or the Crystallography Open Database and relaxing it with the learned potential PET-OMat"}, "ground_state": {"method": "r²SCAN+U", "program": "dft", "energy_above_hull_meV_per_atom": 21, "magnetic_order": "ferromagnetic", "kind_of_order_is_decided_in_this_method": false}, "notes_on_the_results": {"notes": ["Every transition is moved up by 1.33 eV, which makes the least direct gap 3.13 eV, as in HSE06. The band gap in HSE06 is 3.05 eV, and without phonons nothing is absorbed between the two.", "The transition across r²SCAN+U's least direct gap, at M, is weak: its Kane energy 2|p|²/m is 0.02 eV, as a mean over polarisations (0.03 across c and 0.00 along c). That is summed over the 2 transitions within about 0.03 eV of the lowest. The first transition at that point whose mean Kane energy is 1 eV or more lies 2.91 eV higher.", "The polarisations' onsets lie close together: their spread, from where one reaches 1 per μm to where all do, is 0.06 eV.", "Up to 10 eV, the mean ε₂, smoothed by 0.1 eV, has peaks of 0.59 at 4.3 eV, 2.3 at 5.4 eV and 5.5 at 7.7 eV.", "Sunlight (AM1.5G) offers 1.6 mA/cm² above the band gap of 3.05 eV, of which a film 500 nm thick on a mirror, with no reflection at its front, absorbs 0.6 by direct transitions. With only the radiative loss of a perfect absorber with that gap, a film's efficiency would be 1.5%.", "The remaining notes are on the crystal's structure and ground state.", "The magnetic order is undecided, since the lowest states are too close to rank with confidence.", "The gap depends on the order: in r²SCAN+U and on the same k-points, another state, with opposed spins and no net moment, has a gap that is 0.10 eV wider."]}, "run_times": {"this_property": ["HSE06 single point with band energies (16 atoms, 18 k-points, bands at 2 k-points, spin-polarised): 4.0 min on 16 vCPUs (Intel Xeon).", "HSE06 single point with band energies (16 atoms, 18 k-points, bands at 2 k-points, spin-polarised): 2.7 min on 32 vCPUs (Intel Xeon).", "PBEsol+U single point, 2 runs (16 atoms, 12 k-points, spin-polarised): 23 to 31 s each on 4 vCPUs (Intel Xeon).", "PBEsol+U search for the lowest filling of the orbitals (16 atoms, 12 k-points, spin-polarised, light settings): 67 s on 4 vCPUs (Intel Xeon).", "r²SCAN+U single point with independent-particle optics, 2 runs (16 atoms, 75 k-points, spin-polarised): 22 s (1 k-point for the optics, 55 empty bands) and 6.8 min (112 empty bands, k·p interpolation between the k-points) on 16 vCPUs.", "Together these used 4.6 vCPU-hours."]}}